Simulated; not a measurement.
{"formula": "Ni4Nb2O9", "space_group": "Pbcn", "property": "core-level binding energy in X-ray photoemission", "of": {"line": "Nb 3d5/2"}, "method": {"name": "HSE06 without the valence electrons' spin–orbit coupling, with a core electron taken out of one atom in a supercell of 120 atoms, and the valence electrons relaxed (ΔSCF)", "program": "dft", "known_error": "In our tests without moments, this calculation in HSE06 put 15 measured lines of elements past Ti too low by 0.4 to 2.8 eV, so only differences between one element's crystals should be set against measurements."}, "notes": ["Counted from the valence band's top, an energy tells as much of that top as of the atom's charge, and a spectrum that is counted from the Fermi level would lie higher.", "The energies are the calculation's own, with no measured line to set their scale. In the supercell, the DFT code's search for a lower state of the electrons was off. Satellites, vibrations and surfaces are left out.", "The remaining notes are on the crystal's structure and ground state.", "In our tests on oxides of divalent Mn or Ni, the gap in r²SCAN with a U was mostly too narrow, by up to 1.8 eV.", "r²SCAN+U can choose the wrong magnetic order, or give one to a crystal that really has none."], "values": {"binding_energy_from_the_valence_band_top_eV": 203.57, "counted_from": "the valence band's top"}, "structure": {"cell": {"a": 8.734, "b": 5.078, "c": 14.343}, "sites": [["Ni", "8d", 0.1638, -0.004, 0.187], ["Ni", "8d", 0.1649, 0.0067, 0.502], ["Nb", "8d", 0.0303, 0.5041, 0.8551], ["O", "4c", 0, 0.785, 0.25], ["O", "8d", 0.0048, 0.1652, 0.0856], ["O", "8d", 0.1491, 0.348, 0.2512], ["O", "8d", 0.1654, 0.3338, 0.5967], ["O", "8d", 0.1698, 0.3288, 0.9274]], "relaxed_in": "r²SCAN+U (U = 2.4 eV on Ni)", "starting_structure": "a measured one from the Crystallography Open Database"}, "ground_state": {"method": "r²SCAN+U", "program": "dft", "energy_above_hull_meV_per_atom": 12, "magnetic_order": "ferrimagnetic"}, "notes_on_the_results": {"notes": ["The same calculation in plain r²SCAN gives 205.46 eV. Part of that difference is the core's own, and alike in all of the element's crystals.", "The spins were started in the crystal's ferrimagnetic order, but without its U.", "The hole leaves the supercell charged. The DFT code adds 0.33 eV for its periodic images, with the electrons' permittivity of 5.3 to 5.7 that it gives in PBEsol+U.", "The remaining notes are on the crystal's structure and ground state.", "Its opposed Ni moments are equal, as in an antiferromagnet, and it counts as ferrimagnetic only because no symmetry relates their sites."]}, "run_times": {"this_property": ["HSE06 single point (60 atoms, 8 k-points, spin-polarised): 2.9 min on 16 vCPUs (AMD EPYC).", "PBEsol+U DFPT permittivity and Born charges with their ground state (60 atoms, 30 k-points, 48-point k-mesh for the field's response in a reduced basis, spin-polarised): 19 min on 32 vCPUs (AMD EPYC).", "pydefect, image-charge correction: 2 s on 4 vCPUs (Intel Xeon).", "HSE06 ΔSCF core-level binding energy from a ground state and a core-hole run (120 atoms, 4 k-points, spin-polarised): 2.2 h on 32 vCPUs (Intel Xeon).", "r²SCAN+U single point (60 atoms, 8 k-points, spin-polarised): 57 s on 4 vCPUs (AMD EPYC).", "r²SCAN single point (60 atoms, 8 k-points, spin-polarised): 54 s on 4 vCPUs (AMD EPYC).", "r²SCAN ΔSCF core-level binding energy from a ground state and a core-hole run (120 atoms, 4 k-points, spin-polarised): 5.2 min on 16 vCPUs (AMD EPYC).", "Together these used 83 vCPU-hours."]}}